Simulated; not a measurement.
{"formula": "BaSrHfO4", "space_group": "I4mm", "property": "band gap under pressure", "method": {"name": "r²SCAN, from cells of slightly less and more volume with the shape and atoms relaxed, at 0 K", "program": "dft", "known_error": "In our tests of r²SCAN on nine mostly stiff crystals without moments, the gap's dE/d ln V was on average 1.0 eV from the measured one and its dE/dP 7 meV per GPa, though a soft crystal's error per GPa can be many times that."}, "notes": ["The slopes leave out spin–orbit coupling, which can change them.", "The remaining notes are on the crystal's structure and ground state.", "The gap in r²SCAN is typically 20 to 30% too narrow, by our tests."], "caution": "Some of these results are doubtful; see the notes after them.", "structure": {"cell": {"a": 4.129, "c": 13.122}, "sites": [["Ba", "2a", 0, 0, 0], ["Sr", "2a", 0, 0, 0.2946], ["Hf", "2a", 0, 0, 0.6508], ["O", "2a", 0, 0, 0.4883], ["O", "2a", 0, 0, 0.8088], ["O", "4b", 0, 0.5, 0.1545]], "relaxed_in": "r²SCAN", "starting_structure": "a calculated one from the Alexandria database"}, "values": {"gap_slope_with_pressure_meV_per_GPa": null, "gap_slope_with_log_volume_eV": null, "least_direct_gap_slope_with_log_volume_eV": -0.26, "hydrostatic_bulk_modulus_GPa": 125}, "ground_state": {"method": "r²SCAN", "program": "dft", "energy_above_hull_meV_per_atom": 43, "band_gap_eV": 4.22, "band_gap_with_spin_orbit_eV": 4.17, "magnetic_order": "none"}, "notes_on_the_results": {"notes": ["With 2% less and more volume (steps of 0.02 in ln V), and the shape and atoms relaxed, the pressure changes by +2.63 and −2.38 GPa, which is a bulk modulus of 125 GPa. Each 1% of volume changes a by 0.32% and c by 0.37%.", "The r²SCAN gap changes by +3 meV when squeezed and by −21 meV when stretched. Those make no single slope, as the top of the valence bands moves to another k-point when stretched. The squeezed side alone gives a dE/d ln V of −0.13 eV and the stretched side −1.03, and neither counts as a result.", "The least direct gap changes by +3 meV when squeezed and by −8 meV when stretched, so its dE/d ln V is −0.26 eV and its dE/dP is 2.0 meV per GPa. The two sides differ, so that slope is rough.", "A slope of under 1 eV in the volume is within the method's error, so even its sign is unsure."]}, "run_times": {"this_property": ["r²SCAN relaxation in a fixed cell, 5 runs (7 atoms, 400 k-points): from 16 s (2 steps) to 27 s (6 steps) on 4 vCPUs (AMD EPYC), summing to 2.0 min.", "r²SCAN single point with band energies, 3 runs (7 atoms): from 7 s to 12 s (both of those: 100 k-points, bands at 41 k-points) on 4 vCPUs (AMD EPYC), summing to 30 s.", "Together these used 9.9 vCPU-minutes."]}}